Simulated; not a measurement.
{"formula": "Fe3Co", "space_group": "Imma", "property": "magnetocrystalline anisotropy and orbital moments", "method": {"name": "r²SCAN with spin–orbit coupling, in the projected form, by second variation, summed by tetrahedra", "program": "dft", "known_error": "On 20 ferromagnetic metals in our tests, given their measured structures and orders, it had the measured easy direction for 16 and the anisotropy constant within a factor of two for 10, but another order can reverse its sign. r²SCAN has no unique form for spins that can tilt. On 60 random magnets with small cells, in the DFT code but with smearing, older PAW data and coarser k-meshes, the spin–orbit part in its multicollinear form, which we trust less, differed from the projected form's by a median of 21%, and had the other sign for 6. In the projected form, second variation came within 10% of self-consistent runs for 56 of the 58 of those that had both."}, "notes": ["The anisotropy field is 2K/M, the magnetic hardness is √(K/μ₀M²), and the bound on the energy product is for a coercivity as large as that field.", "The anisotropy is for 0 K, and includes the dipolar energy. We haven't tested the orbital moments against measurements.", "An element's sites are numbered as they come in the structure.", "The remaining notes are on the crystal's structure and ground state.", "r²SCAN puts the magnetic metals Cr, Fe and Co too low in energy beside many of their compounds, so one that has been made can seem unstable, most of all where that element is among its competing phases.", "r²SCAN can give a metal moments that are too large, or that the real one lacks, and can choose the wrong order."], "caution": "The crystal's structure or ground state is in some doubt; see the notes after the results.", "values": {"anisotropy_constant_MJ_per_m3": 0.18, "anisotropy_energy_meV_per_magnetic_atom": 0.013, "easy_axis": "a", "hard_axis": "b", "direction_is_clear_of_the_k_point_error": true, "anisotropy_field_T": 0.18, "magnetic_hardness_parameter": 0.19, "bound_on_the_energy_product_kJ_per_m3": 337, "spin_magnetisation_T": 2.49, "orbital_moments_μB": {"spins along a": {"Fe1": 0.05, "Fe2": 0.051, "Fe3": 0.049, "Co": 0.072}, "spins along c": {"Fe1": 0.05, "Fe2": 0.051, "Fe3": 0.048, "Co": 0.069}}}, "measured": ["Measured on Fe3Co (phase not stated): saturation magnetisation 2.504 T (298 K)."], "structure": {"cell": {"a": 2.831, "b": 4.024, "c": 16.12}, "sites": [["Fe", "4e", 0, 0.25, 0.0622], ["Fe", "4e", 0, 0.25, 0.3128], ["Fe", "4e", 0, 0.25, 0.5647], ["Co", "4e", 0, 0.25, 0.8114]], "relaxed_in": "r²SCAN", "starting_structure": "a calculated one from the Alexandria database"}, "ground_state": {"method": "r²SCAN", "program": "dft", "energy_above_hull_meV_per_atom": 27, "magnetic_order": "ferromagnetic"}, "notes_on_the_results": {"notes": ["Spin–orbit coupling is added to the collinear state by second variation. In r²SCAN the spin moments within atomic spheres are Fe1 2.74, Fe2 2.86, Fe3 2.81, Co 1.97 μB. The magnetic atoms are taken to be those of Fe1, Fe2, Fe3 and Co.", "The easiest direction is a. Spins along c cost 0.0130 meV per magnetic atom more, and along b, the hardest, 0.0144. The barrier between the first two is K = 0.182 MJ/m³, to within about 0.028 from the k-points and how they are summed.", "In meV per magnetic atom, the energy along c less that along a is made of +0.0119 from spin–orbit coupling in second variation with smearing, +0.0005 from removing the smearing and +0.0006 from the dipolar fields between the atoms (without a sample's shape). Half the change in each element's spin–orbit energy is Fe +0.0052, Co +0.0067. That splits what two elements cause together equally between them, and would add up to the first part if second order were exact.", "Orbital moments are means over a site's atoms, projected on orthogonalised (Löwdin) atomic orbitals, in second variation, and positive where parallel to the atom's spin.", "The dipolar part is summed over the spin density of the run without spin–orbit coupling. It leaves out each atom's field on itself, taking an atom to be all the points that lie nearest to it.", "In its projected form, r²SCAN sees the spin density only along the direction that is being tested, so a tilt of the spins away from that direction has no exchange field.", "The finest k-mesh has 3,240 points. The directions' energies are summed on it by tetrahedra, which have no smearing but converge more slowly with the k-mesh. The density, the spin and orbital moments and the elements' shares have a Gaussian smearing of 0.1 eV. The PAW data and the cutoff, of 561 eV, are the defaults of the DFT code.", "The remaining notes are on the crystal's structure and ground state.", "Another structure of this formula, one from the Materials Project in space group P4/mmm, lies 22 meV per atom below the crystal."]}, "run_times": {"this_property": ["r²SCAN single point (8 atoms, 405 k-points, spin-polarised): 26 s on 4 vCPUs (Intel Xeon).", "NumPy and SciPy, dipolar sum over the spin density: 4 s on 4 vCPUs (Intel Xeon).", "r²SCAN single point with force-theorem magnetic anisotropy, continued from the converged state (8 atoms, 405 k-points, 3,240-point k-mesh for the non-self-consistent bands, spin-polarised): 4.2 min on 4 vCPUs (Intel Xeon).", "Together these used 19 vCPU-minutes."]}}